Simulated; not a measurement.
{"formula": "Zn3BeO4", "space_group": "I-42m", "property": "phonon spectrum", "method": {"name": "harmonic phonons by finite displacements in r²SCAN", "program": "The DFT code for the forces and phonopy 4.13 for the interpolation, with our own scripts for the force constants and sums", "known_error": "In our tests of r²SCAN on insulators without moments, the highest optical frequency at Γ, without any longitudinal shift, was typically 1.3% from the measured one (91 crystals) and the entropy at 298 K 1.2% (62), with nine in ten within about 6 and 4%, but one soft polar mode was 30% too low."}, "notes": ["The force constants are from frozen waves at 10 distinct wavevectors, on a superlattice that is at least 12 Å across.", "The LO–TO splitting is from Born charges and ε∞ found by perturbation theory with r²SCAN.", "The optical frequencies at Γ are without the shift of the longitudinal modes.", "The sums over the modes are given whether or not the crystal survives to each temperature, and leave out anharmonicity and thermal expansion.", "An instability between the calculated wavevectors could be missed, as could a weak one to a uniform strain.", "The Debye temperature is that of a Debye spectrum with the same mean frequency, and can lie far from the usual one, which rests on the sound waves.", "The dispersion's lines are in the reciprocal axes of the conventional cell, and run from Γ up to the wave that doubles the primitive cell. A point with * is interpolated, which is least sure for the lowest branches, and can make a real mode imaginary. At ζ = 0 the longitudinal modes have their shift for that direction.", "Wavevectors q are in the reciprocal axes of the conventional cell.", "The remaining notes are on the crystal's structure and ground state.", "The gap of an oxide of Zn, Cd, In or tetravalent Sn in r²SCAN is often half the real one."], "caution": "The crystal's structure or ground state is in some doubt; see the notes after the results.", "values": {"has_imaginary_modes": false, "highest_frequency_cm-1": 790, "optical_frequencies_at_gamma_cm-1": [145, 145, 163, 189, 204, 204, 357, 357, 371, 465, 465, 519, 528, 528, 530, 540, 564, 612, 658, 658, 673], "highest_longitudinal_frequency_at_gamma_cm-1": 789, "frequencies_at_zone_boundary_cm-1": {"q = (1/2, 1/2, 0)": [87, 95, 113, 114, 126, 160, 180, 193, 239, 388, 404, 411, 437, 439, 467, 475, 476, 556, 561, 597, 622, 682, 691, 714], "q = (1/2, 0, 1/2)": [102, 116, 130, 133, 149, 170, 197, 199, 224, 367, 389, 405, 428, 472, 489, 496, 518, 540, 557, 572, 622, 674, 678, 760], "q = (0, 0, 1)": [106, 106, 121, 121, 135, 159, 193, 193, 198, 397, 397, 397, 449, 449, 491, 500, 511, 511, 562, 586, 635, 672, 672, 789]}, "dispersion_cm-1": {"(ζ, 0, 0)": {"ζ = 0": [0, 0, 0, 145, 145, 163, 189, 204, 206, 357, 371, 435, 465, 467, 519, 528, 530, 536, 540, 564, 612, 658, 673, 782], "ζ = 1/4*": [57, 72, 115, 138, 141, 169, 180, 203, 213, 359, 384, 420, 442, 469, 503, 520, 528, 545, 553, 563, 614, 658, 678, 774], "ζ = 1/2": [98, 117, 120, 131, 162, 178, 192, 202, 215, 365, 396, 399, 428, 478, 483, 508, 518, 548, 551, 555, 623, 661, 703, 753], "ζ = 3/4*": [103, 112, 128, 138, 139, 171, 178, 195, 222, 380, 395, 397, 445, 466, 485, 504, 511, 529, 534, 575, 631, 669, 713, 756], "ζ = 1": [106, 106, 121, 121, 135, 159, 193, 193, 198, 397, 397, 397, 449, 449, 491, 500, 511, 511, 562, 586, 635, 672, 672, 789]}, "(ζ, ζ, 0)": {"ζ = 0": [0, 0, 0, 145, 145, 163, 189, 204, 206, 357, 371, 435, 465, 467, 519, 528, 530, 536, 540, 564, 612, 658, 673, 782], "ζ = 1/8*": [35, 55, 91, 136, 151, 164, 184, 194, 218, 362, 374, 421, 460, 461, 507, 521, 535, 538, 551, 566, 613, 662, 670, 777], "ζ = 1/4": [67, 101, 117, 140, 156, 162, 174, 189, 229, 376, 380, 407, 446, 449, 483, 517, 523, 539, 560, 580, 615, 668, 670, 762], "ζ = 3/8*": [89, 102, 116, 123, 139, 165, 174, 194, 234, 384, 394, 412, 439, 445, 456, 489, 500, 555, 558, 592, 620, 677, 678, 735], "ζ = 1/2": [87, 95, 113, 114, 126, 160, 180, 193, 239, 388, 404, 411, 437, 439, 467, 475, 476, 556, 561, 597, 622, 682, 691, 714]}, "(0, 0, ζ)": {"ζ = 0": [0, 0, 0, 145, 145, 163, 195, 204, 204, 357, 357, 457, 465, 465, 522, 528, 528, 530, 540, 564, 612, 658, 658, 789], "ζ = 1/4*": [38, 38, 59, 142, 142, 160, 194, 203, 203, 362, 362, 449, 464, 464, 515, 524, 525, 525, 546, 569, 616, 660, 660, 790], "ζ = 1/2": [71, 71, 111, 135, 135, 150, 192, 199, 199, 375, 375, 429, 459, 459, 503, 512, 520, 520, 554, 578, 625, 665, 665, 789], "ζ = 3/4*": [95, 95, 127, 127, 140, 148, 194, 195, 195, 390, 390, 407, 453, 453, 494, 503, 514, 514, 560, 584, 632, 670, 670, 789], "ζ = 1": [106, 106, 121, 121, 135, 159, 193, 193, 198, 397, 397, 397, 449, 449, 491, 500, 511, 511, 562, 586, 635, 672, 672, 789]}}, "density_of_states": {"bin_width_cm-1": 40, "percent_of_modes": [0, 1, 8, 11, 12, 4, 0, 0, 0, 8, 6, 9, 9, 8, 6, 4, 4, 4, 2, 1]}, "mean_frequency_cm-1": 388, "mean_frequency_by_element_cm-1": {"Zn": 189, "Be": 625, "O": 479}, "debye_temperature_of_the_mean_frequency_K": 745, "widest_gap_cm-1": 112, "branch_groups": [{"branches": 9, "range_cm-1": [0, 245], "kinetic_energy_percent": {"Zn": 87, "O": 11}}, {"branches": 11, "range_cm-1": [357, 597], "kinetic_energy_percent": {"O": 85}}, {"branches": 1, "range_cm-1": [612, 635], "kinetic_energy_percent": {"O": 94}}, {"branches": 3, "range_cm-1": [658, 790], "kinetic_energy_percent": {"Be": 75, "O": 24}}], "zero_point_energy_meV_per_atom": 72.2, "vibrational_free_energy_meV_per_atom": {"50 K": 72, "100 K": 71, "200 K": 62, "298 K": 47, "600 K": -34, "1000 K": -196}, "vibrational_entropy_J_per_K_mol_atoms": {"50 K": 1.1, "100 K": 4.5, "200 K": 11.6, "298 K": 18.0, "600 K": 32.6, "1000 K": 44.7}, "isochoric_heat_capacity_J_per_K_mol_atoms": {"50 K": 2.8, "100 K": 7.1, "200 K": 13.9, "298 K": 18.2, "600 K": 22.8, "1000 K": 24.1}, "isochoric_specific_heat_at_298_K_J_per_g_K": 0.542, "mean_on_site_force_constant_N_per_m": {"Zn": 185, "Be": 219, "O": 233}, "rms_displacement_along_one_axis_at_298_K_Å": {"Zn": 0.081, "Be": 0.077, "O": 0.076}, "rms_displacement_along_one_axis_at_0_K_Å": {"Zn": 0.042, "Be": 0.059, "O": 0.052}, "rms_displacement_by_axis_at_298_K_Å": {"Zn": {"c": 0.083, "perpendicular to c": 0.079}, "Be": {"c": 0.079, "perpendicular to c": 0.077}, "O": {"c": 0.079, "perpendicular to c": 0.075}}}, "structure": {"cell": {"a": 4.375, "c": 8.617}, "sites": [["Zn", "2a", 0, 0, 0], ["Zn", "4d", 0, 0.5, 0.25], ["Be", "2b", 0, 0, 0.5], ["O", "8i", 0.2196, 0.2196, 0.3884]], "relaxed_in": "r²SCAN", "starting_structure": "a calculated one from the Materials Project"}, "ground_state": {"method": "r²SCAN", "program": "dft", "energy_above_hull_meV_per_atom": 39, "magnetic_order": "none"}, "notes_on_the_results": {"notes": ["The zone's boundary is listed only where a wave doubles the cell. The softest mode there has 85% of its kinetic energy on Zn and 15% on O. Zn moves furthest.", "The remaining notes are on the crystal's structure and ground state.", "Another structure of this formula, one from Alexandria in space group Pmn2_1, lies 16 meV per atom below the crystal."]}, "run_times": {"this_property": ["r²SCAN single point, 11 runs (8 atoms, 256 k-points): 12 to 19 s each on 4 vCPUs (AMD EPYC), summing to 2.9 min.", "r²SCAN single point, 67 runs: from 8 s (16 atoms, 128 k-points) to 30 s (32 atoms, 64 k-points) on 16 vCPUs (AMD EPYC), summing to 18 min.", "r²SCAN DFPT permittivity and Born charges with their ground state (8 atoms, 200 k-points, further k-points of its own for the field's response): 19 s on 4 vCPUs (Intel Xeon 6975P-C).", "phonopy, phonon spectrum and thermal properties from given force constants (8 atoms): 3 s on 4 vCPUs (Intel Xeon).", "phonopy, phonon density of states from given force constants (8 atoms): 2 s on 4 vCPUs (Intel Xeon).", "phonopy, phonon dispersion from given force constants (8 atoms): 1 s on 4 vCPUs (Intel Xeon).", "Together these used 5.0 vCPU-hours."]}}